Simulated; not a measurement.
{"formula": "Ca3Pd2Zn3", "space_group": "Cmcm", "property": "Bader charges", "method": {"name": "r²SCAN, with Bader's analysis of the density", "program": "our DFT code", "known_error": "In our tests on over 100 crystals, our DFT code's and VASP's mean charges of an element differed by 0.01 e in the median, and by about 0.3 e at most, in perchlorates, where our DFT code's match a calculation with all the electrons."}, "notes": ["Sites are numbered by element in the order of the structure's list, and are given only where an element's atoms differ by 0.05 e or more.", "A Bader charge is not an oxidation state: in a salt it's usually smaller, and in an alloy it also counts how the atoms share the space.", "Our own script averages the atoms' charges, and gives any maximum of the density on a bond between two like atoms of a non-metal or metalloid to those atoms.", "Electrons between the atoms, as in an electride, count as an atom's unless the density has a maximum there."], "structure": {"cell": {"a": 4.405, "b": 10.428, "c": 15.077}, "sites": [["Ca", "4c", 0, 0.123, 0.25], ["Ca", "8f", 0, 0.413, 0.1049], ["Pd", "8f", 0, 0.2914, 0.6003], ["Zn", "4c", 0, 0.8206, 0.25], ["Zn", "8f", 0, 0.1244, 0.0351]], "relaxed_in": "r²SCAN", "starting_structure": "a calculated one from the Alexandria database"}, "values": {"mean_charges_e": {"Ca": 1.35, "Pd": -1.31, "Zn": -0.48}, "charges_of_unlike_sites_e": {"Zn1": -0.89, "Zn2": -0.27}, "mean_basin_volumes_Å3": {"Ca": 15.1, "Pd": 28.3, "Zn": 23.7}}, "ground_state": {"method": "r²SCAN", "program": "our DFT code", "energy_above_hull_meV_per_atom": 21, "magnetic_order": "none"}, "run_times": {"this_property": ["Our DFT code, r²SCAN single point with Bader charges (16 atoms, 288 k-points): 23 s on 16 vCPUs (AMD EPYC)."]}}